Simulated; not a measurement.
{"fragment": "H", "formula": "H", "covered_by": "O*, 16 in the cell, or 11.8 a nm²", "face": "Mo₃Si(110)", "about": "Part of a network of reactions for the thermal atomic layer deposition of Mo3Si on itself. The slab was cut from the crystal at rev-vdW-DF2's lattice (a = 4.891 Å), and is 6.7 Å thick, with its lowest 44% of atoms held and Si outermost. In rev-vdW-DF2 it had the lowest surface energy of 15 endings of 5 low-index faces that aren't polar, each in its smallest cell, at chemical potentials midway between those of the film's equilibria with its two neighbouring solids. In rev-vdW-DF2's tests of this slab with Cl, CO and an adatom, a finer k-mesh than the energies' moved an energy of adsorption by up to 0.008 eV (0.5%), a wider cell (where the site was the same) by 0.005 eV (0.3%), and more held layers by 0.05 eV (3.1%), where the percentages are of those energies' mean size.", "method": "Plane-wave PAW DFT in our DFT code. rev-vdW-DF2 made the structures and vibrations, from starts that learned potentials proposed, and r²SCAN+rVV10, optB88-vdW and RPBE are single points on those structures. optB88-vdW is close kin to rev-vdW-DF2, so their agreement shows little. RPBE has no dispersion, so it binds large fragments too weakly, to the slab and to each other. A star marks what is adsorbed. Energies are electronic, with no zero-point energy unless they say so. PET-MAD ran with D3 dispersion. The slab is Mo48Si24, with its lowest 32 atoms held, in a cell of 1.35 nm² by 22.5 Å, with a dipole correction. Its k-mesh is 2×2 shifted for structures and 3×3 shifted for energies, which are extrapolated from a Gaussian smearing of 0.2 eV. Each energy had a search for lower electronic states. rev-vdW-DF2's also tested for a magnet, and the other methods have spin only where it found one. In a bond or a structure the slab's atoms are marked (s) and the layer's (l), and z is from the slab's highest atom under the layer alone. Atoms count as bonded within 1.22 times the sum of their covalent radii plus 0.1 Å, and hollows of different stacking aren't told apart. Wavenumbers are with the slab held still, so by the reduced mass the stretch of a bond to one of its atoms is too low, by up to about half where that atom is much the lighter. The layer is held still too, so the stretch of a heavy atom's bond to one of its light atoms can be several times too low. The layer's copies are spectators, and whatever the equation names is added to them. Every structure has that same count, which stay whole on the slab but are arranged anew, and its energy is taken against the layer alone, as its own search arranged it, which needn't be the lowest way. What is added can squeeze the spectators into the rest of a small cell, which can cost more than on a wide face at this coverage. Only a metal atom that is added, bare or in a complex, may bond to spectators, and not if one of its ligands is their like. Any other bond to one counts as another species, and so as another step. Whether such a layer would form, or last at a process's temperature, isn't tested here.", "the_layer_alone_in_rev-vdW-DF2": {"copies_by_their_bonds": {"O to 2 Mo and 1 Si": 14, "O to 2 Si": 2}, "it_rebuilds_the_face": "It moves atoms of the slab by up to about 1.1 Å."}, "known_errors": ["Against 9 binding energies of H, O and small molecules on Ru, Rh and Ir, derived from measurements, the mean absolute error was 0.33 eV (29% of the mean size) in rev-vdW-DF2, 0.49 (43%) in r²SCAN+rVV10, 0.33 (29%) in optB88-vdW and 0.29 (25%) in RPBE. In rev-vdW-DF2, all of them were too strong. RPBE's error is mostly that of NH₃ and two alkanes, which it binds too weakly or not at all. In rev-vdW-DF2, 7 differences between them of over 0.2 eV (0.61 on average) were 25% off, and 100% had the right sign. So rev-vdW-DF2 missed our pass mark (0.2 eV and 25%, with differences under 50% off and 85% right in sign). Trends between faces are barely tested. No measured case had a halogen, a precursor or a large ligand, or was on Mo or a compound.", "That check is of clean faces. Among spectators only two values were checked, water's binding among O on Ru and CO's barrier to burning among O on Rh (with 0.44 of a layer, against the measured 0.5), and the mean absolute error was 0.18 eV (20% of the mean size) in rev-vdW-DF2, 0.33 (37%) in r²SCAN+rVV10, 0.18 (21%) in optB88-vdW and 0.27 (30%) in RPBE. These are too few for a pass.", "A lower arrangement may exist. A fragment that is no step's reactant has seldom had such a start.", "Of 161 random states and tops on covered faces, a search twice as long from another seed found one lower by over 0.1 eV for 29 (18%), by 1.12 eV at most, and only a higher one for 25. It found one for 1 of the 2 that had none.", "In 14 random cases with no spin in the narrower cells, VASP's r²SCAN+rVV10 gave the saddles' heights over their two ends within 0.008 eV of this program's on average (1.0% of their mean size), and 0.04 eV at worst."], "search": "The learned potential PET-MAD relaxed 120 starts, and then 96 changes to the lowest. Some were set aside, as it bonded to a spectator (7 starts). Another learned potential relaxed the lowest again. DFT relaxed 5 of the proposed structures.", "reaction": "0.5 H2(g) → H*", "its_energy_eV": {"covered": {"rev-vdW-DF2": -0.22, "r²SCAN+rVV10": -0.4, "optB88-vdW": -0.25, "RPBE": -0.09, "range": "0.31 eV, 129% of their mean size (0.18 eV without RPBE)", "signs": "agree"}, "clean": {"rev-vdW-DF2": -0.09, "r²SCAN+rVV10": -0.14, "optB88-vdW": -0.02, "RPBE": 0.07}}, "rise_from_the_clean_face_eV": {"rev-vdW-DF2": -0.14, "r²SCAN+rVV10": -0.26, "optB88-vdW": -0.22, "RPBE": -0.16, "range": "0.12 eV, 62% of their mean size (0.12 eV without RPBE)", "signs": "agree"}, "in_rev-vdW-DF2": {"bonded": "H to 1 Si", "bonded_on_the_clean_face": "H to 3 Mo", "bonds_to_the_slab_Å": {"H1–Si(s)": [1.5]}, "bader_charge_e": -0.55, "work_function_eV": {"the_layer_alone": 5.89, "with_it": 5.93}, "wavenumbers_cm-1": "407 520 2050", "to_the_nearest_spectators_Å": ["H1–O(l) 2.92", "H1–O(l) 2.97", "H1–O(l) 3.05"], "structure_Å": "H1 0.00 0.00 0.95; Si(s) 0.30 -0.09 -0.52; O(l) -2.50 -1.36 0.28; O(l) 0.04 -2.90 0.32; O(l) 0.75 2.77 -0.07"}, "notes_on_the_results": {"doubts": ["H*, with the layer, moves an atom of the slab by about 1.11 Å, so it doesn't simply lie on the face as that was cut."]}, "run_times": ["a search for a fragment's layers with the learned potential PET-MAD (104 atoms): 3,660 s on 16 vCPUs (AMD EPYC).", "anneals by molecular dynamics, and relaxations with a learned potential, and not DFT (88 atoms): 90 s on one shared H100.", "relaxations with a learned potential, and not DFT, 2 runs (88 to 89 atoms): 2 s each on one shared H100.", "rev-vdW-DF2 relaxation of a slab in our DFT code, 10 runs (88 to 89 atoms): 50 to 128 s each on 16 vCPUs (AMD EPYC).", "rev-vdW-DF2 single point on a slab in our DFT code, with a search for lower electronic states, 4 runs (88 to 89 atoms): 33 to 803 s each on 16 vCPUs (AMD EPYC, Intel Xeon).", "a search for a fragment's poses with the learned potential PET-MAD (73 atoms): 51 s on 16 vCPUs (AMD EPYC).", "a search for a fragment's poses among spectators with the learned potential PET-MAD (89 atoms): 759 s on 16 vCPUs (Intel Xeon).", "r²SCAN+rVV10 single point on a slab in our DFT code, with a search for lower electronic states, 2 runs (88 to 89 atoms): 220 to 460 s each on 16 vCPUs (AMD EPYC, Intel Xeon).", "optB88-vdW single point on a slab in our DFT code, with a search for lower electronic states, 2 runs (88 to 89 atoms): 63 to 123 s each on 16 vCPUs (AMD EPYC, Intel Xeon).", "RPBE single point on a slab in our DFT code, with a search for lower electronic states, 2 runs (88 to 89 atoms): 64 to 85 s each on 16 vCPUs (AMD EPYC, Intel Xeon).", "rev-vdW-DF2 force constants of an adsorbate by finite differences in our DFT code (89 atoms): 131 s on 16 vCPUs (Intel Xeon)."]}